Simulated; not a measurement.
{"formula": "Zr5Sb3Se", "space_group": "P6_3/mcm", "property": "plasma frequency and Fermi velocity", "method": {"name": "r²SCAN", "program": "The DFT code and BoltzTraP2 26.3.1", "known_error": "In our tests on 28 metals, its plasma frequencies missed the measured ones by 13% in the median and were mostly too high, most of all in the magnets Fe and FeSn, at 1.7 and 2.6 times the measured."}, "notes": ["BoltzTraP2 interpolated the bands from 15488 irreducible k-points. The sums over the Fermi surface are at 300 K, without spin–orbit coupling. The plasma frequency is Drude's, unscreened. All electrons are taken to have one mean free path λ, which isn't calculated. Correlations that make electrons heavier are left out."], "structure": {"cell": {"a": 8.568, "c": 6.099}, "sites": [["Zr", "4d", "1/3", "2/3", 0], ["Zr", "6g", 0.2636, 0, 0.25], ["Sb", "6g", 0.6056, 0, 0.25], ["Se", "2b", 0, 0, 0]], "relaxed_in": "r²SCAN", "starting_structure": "a calculated one from the Materials Project"}, "values": {"plasma_frequency_eV": 3.02, "rms_fermi_velocity_1e5_m_per_s": 3.45, "resistivity_times_mean_free_path_1e-16_ohm_m2": 20.3, "lowest_plasma_frequency_eV": 2.68, "highest_plasma_frequency_eV": 3.61, "resistivity_times_mean_free_path_along_best_axis_1e-16_ohm_m2": 14.3, "resistivity_times_mean_free_path_along_worst_axis_1e-16_ohm_m2": 25.7}, "ground_state": {"method": "r²SCAN", "program": "dft", "energy_above_hull_meV_per_atom": 33, "magnetic_order": "none"}, "notes_on_the_results": {"notes": ["The plasma frequency is 2.68 eV in the ab plane and 3.61 along c, with a root mean square of 3.02.", "The resistivity times λ is 25.7 × 10⁻¹⁶ Ω m² in the ab plane and 14.3 along c, with a harmonic mean of 20.3."]}, "run_times": {"this_property": ["r²SCAN single point with band energies, 32 runs (18 atoms, 175 k-points): from 11 s (bands at 35 k-points) to 1.9 min (bands at 1,129 k-points) on 16 vCPUs (AMD EPYC), summing to 40 min.", "BoltzTraP2, band interpolation and Boltzmann transport, 6 runs (18 atoms): from 2 s (9 bands, 35 irreducible k-points) to 30 s (10 bands, 2,112 irreducible k-points) on 4 vCPUs (AMD EPYC), summing to 49 s.", "BoltzTraP2, band interpolation and Boltzmann transport, 2 runs (18 atoms, 10 bands): 3.3 min (5,642 irreducible k-points) and 28 min (15,488 irreducible k-points) on 32 vCPUs.", "Together these used 28 vCPU-hours."]}}